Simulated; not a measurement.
{"formula": "Ac2UO6", "space_group": "Immm", "property": "Bader charges", "method": {"name": "r²SCAN, with Bader's analysis of the density", "program": "our DFT code", "known_error": "In our tests on over 100 crystals, our DFT code's and VASP's mean charges of an element differed by 0.01 e in the median, and by about 0.3 e at most, in perchlorates, where our DFT code's match a calculation with all the electrons."}, "notes": ["A Bader charge is not an oxidation state: in a salt it's usually smaller, and in an alloy it also counts how the atoms share the space.", "Our own script averages the atoms' charges, and gives any maximum of the density on a bond between two like atoms of a non-metal or metalloid to those atoms.", "The values leave out spin–orbit coupling.", "The remaining notes are on the crystal's structure and ground state.", "Where empty 5f levels set the gap, that in r²SCAN can be far narrower than a hybrid functional's, and we haven't tested it against measurement.", "With spin–orbit coupling a gap in r²SCAN is usually too narrow, so it needn't be nearer the real one than the gap without."], "structure": {"cell": {"a": 4.047, "b": 5.732, "c": 11.775}, "sites": [["Ac", "4i", 0, 0, 0.3375], ["U", "2a", 0, 0, 0], ["O", "4h", 0, 0.2849, 0.5], ["O", "8l", 0, 0.2277, 0.1445]], "relaxed_in": "r²SCAN", "starting_structure": "a calculated one from the Alexandria database"}, "values": {"mean_charges_e": {"Ac": 2.29, "U": 2.97, "O": -1.26}, "mean_basin_volumes_Å3": {"Ac": 20.8, "U": 14.3, "O": 13.5}}, "ground_state": {"method": "r²SCAN", "program": "our DFT code", "energy_above_hull_meV_per_atom": 0, "magnetic_order": "none"}, "run_times": {"this_property": ["Our DFT code, r²SCAN single point with Bader charges (9 atoms, 320 k-points): 25 s on 4 vCPUs (Intel Xeon)."]}}